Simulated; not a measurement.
{"fragment": "SiH3SiH2", "formula": "Si2H5", "covered_by": "CO*, 6 in the cell, or 6.2 a nm²", "face": "CsCl-type RuSi(110)", "about": "Part of a network of reactions for the thermal atomic layer deposition of RuSi on itself. The slab was cut from the crystal at rev-vdW-DF2's lattice (a = 2.931 Å), and is 6.3 Å thick, with its lowest 50% of atoms held and Ru and Si outermost. In rev-vdW-DF2 it had the lowest surface energy of 8 endings of 5 low-index faces that aren't polar, each in its smallest cell, at chemical potentials midway between those of the film's equilibria with its two neighbouring solids. In rev-vdW-DF2's tests of this slab with Cl, CO and an adatom, a finer k-mesh than the energies' moved an energy of adsorption by up to 0.03 eV (1.5%), a wider cell (where the site was the same) by 0.02 eV (1.1%), and more held layers by 0.04 eV (2.2%), where the percentages are of those energies' mean size. The film is taken to be this form of the crystal, though it may grow in another, or be amorphous.", "method": "Plane-wave PAW DFT in our DFT code. rev-vdW-DF2 made the structures and vibrations, from starts that learned potentials proposed, and r²SCAN+rVV10, optB88-vdW and RPBE are single points on those structures. optB88-vdW is close kin to rev-vdW-DF2, so their agreement shows little. RPBE has no dispersion, so it binds large fragments too weakly, to the slab and to each other. A star marks what is adsorbed. Energies are electronic, with no zero-point energy unless they say so. PET-MAD ran with D3 dispersion. The slab is Ru32Si32, with its lowest 32 atoms held, in a cell of 0.97 nm² by 25 Å, with a dipole correction. Its k-mesh is 2×2 shifted for structures and 3×3 for energies, which are extrapolated from a Gaussian smearing of 0.2 eV. Each energy had a search for lower electronic states. rev-vdW-DF2's also tested for a magnet, and the other methods have spin only where it found one. In a bond or a structure the slab's atoms are marked (s) and the layer's (l), and z is from the slab's highest atom under the layer alone. Atoms count as bonded within 1.22 times the sum of their covalent radii plus 0.1 Å, and hollows of different stacking aren't told apart. Wavenumbers are with the slab held still, so by the reduced mass the stretch of a bond to one of its atoms is too low, by up to about half where that atom is much the lighter. The layer is held still too, so the stretch of a heavy atom's bond to one of its light atoms can be several times too low. The layer's copies are spectators, and whatever the equation names is added to them. Every structure has that same count, which stay whole on the slab but are arranged anew, and its energy is taken against the layer alone, as its own search arranged it, which needn't be the lowest way. What is added can squeeze the spectators into the rest of a small cell, which can cost more than on a wide face at this coverage. Only a metal atom that is added, bare or in a complex, may bond to spectators, and not if one of its ligands is their like. Any other bond to one counts as another species, and so as another step. Whether such a layer would form, or last at a process's temperature, isn't tested here.", "the_layer_alone_in_rev-vdW-DF2": {"copies_by_their_bonds": {"C to 1 Ru": 6}}, "known_errors": ["Against 9 binding energies of H, O and small molecules on Ru, Rh and Ir, derived from measurements, the mean absolute error was 0.33 eV (29% of the mean size) in rev-vdW-DF2, 0.49 (43%) in r²SCAN+rVV10, 0.33 (29%) in optB88-vdW and 0.29 (25%) in RPBE. In rev-vdW-DF2, all of them were too strong. RPBE's error is mostly that of NH₃ and two alkanes, which it binds too weakly or not at all. In rev-vdW-DF2, 7 differences between them of over 0.2 eV (0.61 on average) were 25% off, and 100% had the right sign. So rev-vdW-DF2 missed our pass mark (0.2 eV and 25%, with differences under 50% off and 85% right in sign). Trends between faces are barely tested. No measured case had a halogen, a precursor or a large ligand, or was on Mo or a compound.", "That check is of clean faces. Among spectators only two values were checked, water's binding among O on Ru and CO's barrier to burning among O on Rh (with 0.44 of a layer, against the measured 0.5), and the mean absolute error was 0.18 eV (20% of the mean size) in rev-vdW-DF2, 0.33 (37%) in r²SCAN+rVV10, 0.18 (21%) in optB88-vdW and 0.27 (30%) in RPBE. These are too few for a pass.", "A lower arrangement may exist. A fragment that is no step's reactant has seldom had such a start.", "Of 161 random states and tops on covered faces, a search twice as long from another seed found one lower by over 0.1 eV for 29 (18%), by 1.12 eV at most, and only a higher one for 25. It found one for 1 of the 2 that had none.", "In 14 random cases with no spin in the narrower cells, VASP's r²SCAN+rVV10 gave the saddles' heights over their two ends within 0.008 eV of this program's on average (1.0% of their mean size), and 0.04 eV at worst."], "search": "The learned potential PET-MAD relaxed 72 starts, and then 32 changes to the lowest. One more had DFT's state on the clean face, held while the spectators settled. Some were set aside, as it bonded to a spectator (15 starts); it broke up (12 starts). Another learned potential relaxed the lowest again. DFT relaxed 6 of the proposed structures.", "reaction": "2 SiH4(g) → SiH3SiH2* + 1.5 H2(g)", "its_energy_eV": {"covered": {"rev-vdW-DF2": -1.14, "r²SCAN+rVV10": -1.33, "optB88-vdW": -1.03, "RPBE": 0.01, "range": "1.34 eV, 153% of their mean size (0.30 eV without RPBE)", "signs": "too near zero to tell"}, "clean": {"rev-vdW-DF2": -2.38, "r²SCAN+rVV10": -2.55, "optB88-vdW": -2.12, "RPBE": -1.42}}, "rise_from_the_clean_face_eV": {"rev-vdW-DF2": 1.24, "r²SCAN+rVV10": 1.22, "optB88-vdW": 1.09, "RPBE": 1.43, "range": "0.34 eV, 27% of their mean size (0.15 eV without RPBE)", "signs": "agree"}, "in_rev-vdW-DF2": {"bonded": "Si to 2 Ru and 1 Si; H to 1 Ru", "bonded_on_the_clean_face": "Si to 2 Ru and 2 Si; Si to 2 Ru; H to 1 Ru", "bonds_to_the_slab_Å": {"Si1–Ru(s)": [2.43, 2.69], "Si1–Si(s)": [2.76], "H3–Ru(s)": [1.81]}, "own_bonds_Å": {"Si1–H2": 1.51, "Si1–H3": 1.66, "Si1–Si4": 2.36, "Si4–H5": 1.49, "Si4–H6": 1.49, "Si4–H7": 1.49}, "bader_charge_e": 0.14, "bader_charges_e": {"Si1": 1.11, "H2": -0.64, "H3": -0.5, "Si4": 2.06, "H5": -0.63, "H6": -0.63, "H7": -0.64}, "work_function_eV": {"the_layer_alone": 5.67, "with_it": 5.36}, "wavenumbers_cm-1": "62 85 103 122 174 246 411 440 471 509 681 732 839 906 915 1252 1392 2053 2157 2174 2194", "to_the_nearest_spectators_Å": ["H7–O(l) 2.68", "H6–O(l) 2.87", "H3–C(l) 2.88"], "structure_Å": "Si1 0.00 0.00 1.93; H2 1.05 -0.90 2.53; H3 -1.19 -1.13 1.67; Si4 -1.04 1.10 3.73; H5 -0.79 0.36 5.00; H6 -0.53 2.50 3.84; H7 -2.51 1.13 3.44; Si(s) 1.43 -1.12 -0.14; Ru(s) -1.24 -1.20 -0.13; Ru(s) 0.40 1.11 -0.19; O(l) -5.08 1.66 2.95; O(l) 2.08 3.39 3.06; C(l) -2.85 -3.47 1.90"}, "doubts": ["Some of these results are doubtful; see the notes after them."], "notes_on_the_results": {"doubts": ["SiH3SiH2* on the clean face is 0.63 eV higher in rev-vdW-DF2 in the lowest pose found with no bond past the usual limit.", "In rev-vdW-DF2 1 of 6 starts of SiH3SiH2* on the clean face didn't stay as they were. The lowest of those became SiH2SiH2* + H*, 0.37 eV above the given state, which may be short-lived."]}, "run_times": ["a search for a fragment's layers with the learned potential PET-MAD (92 atoms): 1,372 s on 16 vCPUs (AMD EPYC).", "anneals by molecular dynamics, and relaxations with a learned potential, and not DFT (76 atoms): 104 s on one shared H100.", "relaxations with a learned potential, and not DFT, 2 runs (76 to 83 atoms): 1 s each on one shared H100.", "rev-vdW-DF2 relaxation of a slab in our DFT code, 11 runs (76 to 83 atoms): 76 to 370 s each on 16 vCPUs (AMD EPYC, Intel Xeon).", "rev-vdW-DF2 single point on a slab in our DFT code, with a search for lower electronic states, 4 runs (76 to 83 atoms): 21 to 314 s each on 16 vCPUs (AMD EPYC, Intel Xeon).", "a search for a fragment's poses with the learned potential PET-MAD (71 atoms): 102 s on 16 vCPUs (AMD EPYC).", "a search for a fragment's poses among spectators with the learned potential PET-MAD (83 atoms): 313 s on 16 vCPUs (AMD EPYC).", "a search for spectators' places around a held fragment with the learned potential PET-MAD (83 atoms): 82 s on 16 vCPUs (AMD EPYC).", "r²SCAN+rVV10 single point on a slab in our DFT code, with a search for lower electronic states, 2 runs (76 to 83 atoms): 108 to 286 s each on 16 vCPUs (AMD EPYC, Intel Xeon).", "optB88-vdW single point on a slab in our DFT code, with a search for lower electronic states, 2 runs (76 to 83 atoms): 35 to 102 s each on 16 vCPUs (AMD EPYC, Intel Xeon).", "RPBE single point on a slab in our DFT code, with a search for lower electronic states, 2 runs (76 to 83 atoms): 74 to 87 s each on 16 vCPUs (Intel Xeon).", "rev-vdW-DF2 force constants of an adsorbate by finite differences in our DFT code, 2 runs (83 atoms): 222 to 398 s each on 16 vCPUs (AMD EPYC, Intel Xeon)."]}